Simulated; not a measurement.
{"formula": "LaAu4Sb", "space_group": "F-43m", "property": "electric field gradients and quadrupole couplings", "method": {"name": "r²SCAN", "program": "dft", "known_error": "These runs use's own PAW data, which differ from the ground state's."}, "notes": ["The gradients are for atoms at rest. Vzz is the tensor's principal value of largest size. A coupling is the size of eQVzz/h, for the isotope's tabulated quadrupole moment Q (Stone, IAEA, INDC(NDS)-0833, 2021).", "Spin–orbit coupling is left out, which can move the gradients at and beside Au and Sb. In our tests it moved some heavy elements' by next to nothing, and Bi's in Bi₂Se₃ by over half."], "structure": {"cell": {"a": 8.052}, "sites": [["La", "4a", 0, 0, 0], ["Au", "16e", 0.6249, 0.6249, 0.6249], ["Sb", "4c", 0.25, 0.25, 0.25]], "relaxed_in": "r²SCAN", "starting_structure": "a calculated one from the Alexandria database"}, "values": {"sites": {"La": {"Vzz_1e21_V_per_m2": 0.0}, "Au": {"Vzz_1e21_V_per_m2": -22.8, "asymmetry": 0.0, "Vzz_axis": "along ⟨111⟩", "isotope": "197Au", "quadrupole_coupling_size_MHz": 301, "highest_NQR_line_MHz": 151}, "Sb": {"Vzz_1e21_V_per_m2": 0.0}}}, "ground_state": {"method": "r²SCAN", "program": "dft", "energy_above_hull_meV_per_atom": 107, "magnetic_order": "none"}, "notes_on_the_results": {"notes": ["Among the atoms of Au, Vzz lies along 4 different directions.", "By Löwdin's projections in the DFT code, Au's d orbitals hold 9.69 electrons, and dxy + dx²−y² − (dxz + dyz)/2 − dz² is 0.00, with z along the axis of Vzz. These counts move charge from anions to cations, so they compare only between sites with like neighbours, and to about 0.03 electron. A positive imbalance makes Vzz more positive, but uneven p orbitals, which aren't counted, often outweigh it.", "The gradient at Au is less sure than the known error says. Those of linear gold(I) were 11 to 38% too small, and those of square-planar gold(III) up to 1.9 mm/s off, most of all where the measured one is near zero."]}, "run_times": {"this_property": ["r²SCAN single point with electric field gradients (6 atoms, 15×15×15 k-mesh): 24 s on 4 vCPUs (Intel Xeon).", "r²SCAN single point with electric field gradients on a coarser k-mesh as a check (6 atoms, 11×11×11 k-mesh): 20 s on 4 vCPUs (Intel Xeon).", "r²SCAN single point (6 atoms, 9×9×9 k-mesh): 13 s on 4 vCPUs (AMD EPYC).", "Together these used 3.8 vCPU-minutes."]}}